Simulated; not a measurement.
{"formula": "Lu2Sn2O7", "space_group": "Fd-3m", "property": "refractive index and optical absorption", "method": {"name": "r²SCAN by independent particles, moved to HSE06's gap, without excitons, local fields, phonons or spin–orbit coupling", "program": "dft", "known_error": "In our tests on 54 crystals with direct gaps over 1.2 eV, it missed the refractive index measured below the gap by 3% on average, while Abbe numbers were about a quarter too high, and absorption near the edge was often only half the measured."}, "notes": ["r²SCAN puts lutetium's filled 4f level too high, so it may form the valence top here or mix into it, where a real crystal's doesn't.", "The remaining notes are on the crystal's structure and ground state.", "The gap in r²SCAN is typically 20 to 30% too narrow, by our tests."], "values": {"refractive_index_at_long_wavelengths": 1.96, "electronic_permittivity": 3.85, "refractive_index_at_589_nm": 1.99, "abbe_number": 43, "onset_of_direct_absorption_at_1_per_μm_eV": 4.89, "onset_above_band_gap_eV": 0.47, "onset_of_direct_absorption_at_10_per_μm_eV": 5.81, "direct_absorption_at_589_nm_per_μm": 0, "efficiency_of_an_ideal_solar_cell_0.5_μm_thick_by_direct_absorption_percent": 0.0}, "structure": {"origin_choice": 2, "cell": {"a": 10.3}, "sites": [["Lu", "16c", 0, 0, 0], ["Sn", "16d", 0.5, 0.5, 0.5], ["O", "8a", 0.125, 0.125, 0.125], ["O", "48f", 0.4098, 0.125, 0.125]], "relaxed_in": "r²SCAN", "starting_structure": "a calculated one from the Materials Project"}, "ground_state": {"method": "r²SCAN", "program": "dft", "energy_above_hull_meV_per_atom": 0, "magnetic_order": "none"}, "notes_on_the_results": {"notes": ["Every transition is moved up by 0.95 eV, which makes the least direct gap 4.42 eV, as in HSE06. That is also its band gap.", "The transition across r²SCAN's least direct gap, at Γ, is forbidden or nearly so: its Kane energy 2|p|²/m is under 0.01 eV. The first transition at that point whose mean Kane energy is 1 eV or more lies 0.46 eV higher.", "Direct absorption that is under 1 per μm, but can still matter in a thick piece, begins at the least direct gap of 4.42 eV.", "Up to 11 eV, the mean ε₂, smoothed, has peaks of 2.3 at 6.6 eV, 6.2 at 8.3 eV and 4.9 at 9.2 eV.", "The onsets share the error of HSE06's gap. In our tests on crystals other than halides to which it gave 4 to 6 eV, HSE06 missed 14 measured band gaps by 0.4 eV on average, nearly always too narrow, and 28 edges of absorption by as much, either way."]}, "run_times": {"this_property": ["HSE06 single point (22 atoms, 3×3×3 k-mesh): 18 s on 16 vCPUs (AMD EPYC).", "r²SCAN single point with independent-particle optics, 2 runs (22 atoms, 4×4×4 k-mesh): 9 s (1 k-point for the optics, 54 empty bands) and 1.8 min (82 empty bands) on 4 vCPUs (AMD EPYC).", "Together these used 13 vCPU-minutes."]}}